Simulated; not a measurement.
{"formula": "Rb2PaF7", "space_group": "C2/c", "property": "refractive index and optical absorption", "method": {"name": "r²SCAN with spin–orbit coupling, by independent particles, with the shift that would give HSE06's gap without the coupling, and without excitons, local fields or phonons", "program": "dft", "known_error": "In our tests it missed 15 measured gaps of compounds of Tl, Pb or Bi by 0.4 eV on average, mostly too low, and eight refractive indices were 4% too high."}, "notes": ["Each transition is smeared by 0.1 eV, which limits how well an onset is placed.", "r²SCAN misplaces the f levels of Pa, so the transitions from or to them are unreliable.", "The remaining notes are on the crystal's structure and ground state.", "Few compounds of Pa have been made, so a missing competing phase is likelier than usual.", "Where empty 5f levels set the gap, that in r²SCAN can be far narrower than a hybrid functional's, and we haven't tested it against measurement.", "With spin–orbit coupling a gap in r²SCAN is usually too narrow, so it needn't be nearer the real one than the gap without."], "values": {"refractive_index_at_long_wavelengths": 1.55, "electronic_permittivity": 2.39, "refractive_index_at_589_nm": 1.56, "refractive_index_at_589_nm_by_polarisation": {"at 7° from c": 1.54, "along b": 1.57, "nearly perpendicular to the bc plane": 1.57}, "birefringence_at_long_wavelengths": 0.034, "birefringence_at_589_nm": 0.036, "abbe_number": 60, "onset_of_direct_absorption_at_1_per_μm_eV": 6.06, "onset_above_band_gap_eV": 0.0, "onset_of_direct_absorption_at_10_per_μm_eV": 6.37, "direct_absorption_at_589_nm_per_μm": 0, "efficiency_of_an_ideal_solar_cell_0.5_μm_thick_by_direct_absorption_percent": 0.0}, "structure": {"cell": {"a": 14.114, "b": 6.972, "c": 8.208, "beta": 124.75}, "sites": [["Rb", "8f", 0.1723, 0.0093, 0.112], ["Pa", "4e", 0, 0.4733, 0.25], ["F", "4e", 0, 0.1563, 0.25], ["F", "8f", 0.073, 0.3712, 0.0798], ["F", "8f", 0.1102, 0.2864, 0.7911], ["F", "8f", 0.1713, 0.3821, 0.4872]], "relaxed_in": "r²SCAN", "starting_structure": "a measured one from the Crystallography Open Database"}, "ground_state": {"method": "r²SCAN", "program": "dft", "energy_above_hull_meV_per_atom": 0, "magnetic_order": "none"}, "notes_on_the_results": {"notes": ["Every transition is moved up by 1.72 eV, which without the coupling would make the least direct gap 6.40 eV, as in HSE06. The coupling narrows r²SCAN's least direct gap by 0.34 eV, to 4.34 eV, which the shift makes 6.06 eV. It narrows r²SCAN's band gap by 0.35 eV, and the same change turns the 6.40 eV in HSE06 into 6.05 eV.", "The polarisations' onsets lie close together: their spread, from where one reaches 1 per μm to where all do, is 0.06 eV.", "Up to 13 eV, the mean ε₂, smoothed, has a peak of 1.7 at 7.8 eV.", "Without the coupling, by the same functional and shift, absorption would reach 1 per μm at 6.42 eV, which is 0.02 eV above its band gap of 6.40 eV; the spread between polarisations would be 0.08 eV; the index at 589 nm would be 1.56; the Abbe number would be 58.5; a film's efficiency would be 0.0%."]}, "run_times": {"this_property": ["r²SCAN single point (20 atoms, 30 k-points): 15 s on 4 vCPUs (AMD EPYC).", "HSE06 single point with band energies (20 atoms, 16 k-points, bands at 6 k-points): 2.0 min on 16 vCPUs (AMD EPYC).", "r²SCAN+SOC single point with band energies (20 atoms, 30 k-points, with a search for the band edges over many further k-points): 6.9 min on 16 vCPUs (AMD EPYC).", "r²SCAN+SOC single point with independent-particle optics (20 atoms, 5×5×5 k-mesh, 10×10×10 k-mesh for the optics, 184 empty bands): 39 min on 32 vCPUs (AMD EPYC).", "r²SCAN single point with independent-particle optics (20 atoms, 5×5×5 k-mesh, 10×10×10 k-mesh for the optics, 92 empty bands): 3.2 min on 16 vCPUs (AMD EPYC).", "r²SCAN single point with independent-particle optics (20 atoms, 48 k-points, 92 empty bands): 10 min on 4 vCPUs (AMD EPYC).", "Together these used 25 vCPU-hours."]}}